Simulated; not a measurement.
{"formula": "BaSb2", "space_group": "P2_1/m", "property": "Seebeck coefficient against doping and temperature", "of": {"carriers": "holes"}, "method": {"name": "Boltzmann equation at a constant relaxation time, on HSE06's bands with spin–orbit coupling, as our own script fitted them to its levels and r²SCAN's", "program": "The DFT code and BoltzTraP2 26.3.1", "known_error": "In our tests on five undoped semimetals at 300 K, it had the wrong sign in two, and missed the measured coefficients by 8 to 79 μV/K, while it gave another, Fe₂VAl, a false gap of about 1 eV. In later tests with the DFT code on ScAs and WSi₂, whose bands overlap by over 1 eV, it had the right signs, and missed their small coefficients by up to 7 μV/K. Our only test on a doped crystal whose bands overlap by over 0.1 eV in r²SCAN was Cu₃SbSe₄, which is really a semiconductor, and there it missed measured coefficients by up to 370 μV/K."}, "notes": ["BoltzTraP2 interpolated the bands from 616 k-points that symmetry leaves distinct, and misses further points near the edges by about 4 meV.", "Each mass is that of one parabolic band with as many holes and the same conductivity or Seebeck coefficient. Those are of the holes alone, and count the undoped crystal's own among them.", "The values without an axis are for grains of all orientations side by side. In so low a symmetry the axes are the conductivity's principal ones, which are found anew at each doping and temperature.", "While one sign of carrier conducts, the coefficient depends on how the relaxation time changes with energy, and not on its length. The second set of values has scattering in proportion to the density of states, which in doped crystals missed measurements by more, nearly always falling short, and sometimes had the wrong sign. Among undoped semimetals it had the measured sign in CoSi, NbP, NbAs, TaAs and ScAs, but on r²SCAN's bands not in Fe₂VAl.", "Doping only moves the Fermi level in the static crystal's bands, which is crude at 10²¹ per cm³. Phonon drag and polarons are left out, and whether the crystal can be so doped or so heated isn't calculated."], "caution": "Some of these results are doubtful; see the notes after them.", "values": {"net_doping_per_cm3": [1e+18, 1e+19, 1e+20, 1e+21], "seebeck_coefficient_microvolt_per_K": {"300 K": [-27, 31, 88, 13], "600 K": [-26, -8, 97, 25], "900 K": [-27, -19, 52, 37]}, "seebeck_coefficient_with_scattering_by_density_of_states_microvolt_per_K": {"300 K": [2, 28, 44, 0], "600 K": [10, 18, 58, 1], "900 K": [15, 19, 44, 4]}, "seebeck_coefficient_by_axis_microvolt_per_K": {"best conducting": {"300 K": [-84, 125, 64, 18], "600 K": [-77, -57, 94, 35], "900 K": [-70, -62, 25, 50]}, "second": {"300 K": [105, -14, 110, 8], "600 K": [99, 106, 103, 7], "900 K": [82, 86, 99, 12]}, "third": {"300 K": [-197, -204, 189, 2], "600 K": [-116, -107, 89, 23], "900 K": [-64, -56, 32, 38]}}, "conductivity_over_relaxation_time_1e18_per_ohm_m_s": {"300 K": [2.7, 2.7, 9.3, 48], "600 K": [7.3, 7.2, 10, 47], "900 K": [13, 13, 14, 45]}, "conductivity_over_relaxation_time_by_axis_1e18_per_ohm_m_s": {"best conducting": {"300 K": [3.6, 3.9, 15, 82], "600 K": [12, 12, 15, 81], "900 K": [23, 22, 22, 78]}, "second": {"300 K": [3.2, 3.4, 12, 44], "600 K": [7.0, 7.4, 13, 42], "900 K": [11, 11, 14, 39]}, "third": {"300 K": [1.3, 0.92, 0.93, 19], "600 K": [2.9, 2.7, 2.4, 19], "900 K": [4.8, 4.7, 4.6, 18]}}, "undoped_seebeck_coefficient_microvolt_per_K": {"300 K": -33, "600 K": -28, "900 K": -28}, "undoped_seebeck_coefficient_with_scattering_by_density_of_states_microvolt_per_K": {"300 K": 0, "600 K": 9, "900 K": 15}, "undoped_seebeck_coefficient_by_axis_microvolt_per_K": {"best conducting": {"300 K": -91, "600 K": -79, "900 K": -71}, "second": {"300 K": 102, "600 K": 99, "900 K": 82}, "third": {"300 K": -196, "600 K": -117, "900 K": -64}}, "undoped_conductivity_over_relaxation_time_1e18_per_ohm_m_s": {"300 K": 2.7, "600 K": 7.3, "900 K": 13}, "undoped_conductivity_over_relaxation_time_by_axis_1e18_per_ohm_m_s": {"best conducting": {"300 K": 3.6, "600 K": 12, "900 K": 23}, "second": {"300 K": 3.2, "600 K": 6.9, "900 K": 11}, "third": {"300 K": 1.3, "600 K": 2.9, "900 K": 4.8}}, "undoped_carriers_of_each_sign_per_cm3": {"300 K": 1.2e+19, "600 K": 3.8e+19, "900 K": 7.8e+19}, "fermi_level_below_the_valence_band_top_eV": {"300 K": [0.0, 0.02, 0.11, 0.44], "600 K": [0.01, 0.02, 0.09, 0.43], "900 K": [0.02, 0.02, 0.08, 0.42]}, "conductivity_mass_in_electron_masses": {"300 K": [0.27, 0.27, 0.3, 0.59], "600 K": [0.31, 0.31, 0.33, 0.6], "900 K": [0.36, 0.36, 0.37, 0.62]}, "seebeck_mass_in_electron_masses": {"300 K": [0.63, 0.63, 0.69, 0.43], "600 K": [0.66, 0.66, 0.67, 0.42], "900 K": [0.64, 0.64, 0.64, 0.43]}, "highest_power_factor_over_relaxation_time_1e10_W_per_m_K2_s": {"300 K": 7.3, "600 K": 15, "900 K": 16}, "doping_at_that_power_factor_per_cm3": {"300 K": 1e+20, "600 K": 2e+20, "900 K": 4e+20}, "seebeck_coefficient_at_that_power_factor_microvolt_per_K": {"300 K": 84, "600 K": 93, "900 K": 82}, "with_a_coefficient_of_at_least_100_microvolt_per_K": {"highest_power_factor_over_relaxation_time_1e10_W_per_m_K2_s": {"300 K": 6.7, "600 K": 14}, "doping_at_that_power_factor_per_cm3": {"300 K": 7e+19, "600 K": 2e+20}, "seebeck_coefficient_at_that_power_factor_microvolt_per_K": {"300 K": 100, "600 K": 100}}, "overlap_of_these_bands_eV": 0.01}, "structure": {"cell": {"a": 11.649, "b": 4.386, "c": 12.634, "beta": 100.28}, "sites": [["Ba", "2e", 0.0537, 0.25, 0.2675], ["Ba", "2e", 0.3838, 0.25, 0.5978], ["Ba", "2e", 0.7178, 0.25, 0.9358], ["Sb", "2e", 0.0532, 0.25, 0.9497], ["Sb", "2e", 0.071, 0.25, 0.5501], ["Sb", "2e", 0.4033, 0.25, 0.8796], ["Sb", "2e", 0.3911, 0.25, 0.2799], ["Sb", "2e", 0.7165, 0.25, 0.6207], ["Sb", "2e", 0.7398, 0.25, 0.219]], "relaxed_in": "r²SCAN+rVV10", "starting_structure": "a measured one from the Crystallography Open Database"}, "ground_state": {"method": "r²SCAN+rVV10", "program": "dft", "energy_above_hull_meV_per_atom": 0, "magnetic_order": "none"}, "notes_on_the_results": {"notes": ["The bands are r²SCAN's, corrected by a fit to HSE06's own levels at 59 k-points. Near the edges the fit misses a point that is left out of it by about 29 meV, on average.", "The bands have next to no gap or overlap, against an overlap of 0.10 eV in r²SCAN with spin–orbit coupling. A narrow gap or an overlap can change much with the method, and these results with it. HSE06 was made self-consistent on a thin k-mesh, which can widen a narrow gap by about 0.05 eV.", "Within 0.3 eV of their top, the valence bands have maxima at Γ (one valley), at a point near k = (0.28, 0, −0.28) (2 valleys, 0.01 eV lower), at a point near k = (0.5, 0.05, 0) (2 valleys, 0.09 eV lower) and at a point near k = (0.25, 0, −0.08) (2 valleys, 0.16 eV lower). Here k is in the reciprocal axes of the conventional cell. Near the valence band's top the fit misses one of HSE06's own levels by 25 meV, so a valley there may be only the fit's, and the holes' masses and coefficients may be well off. Near the conduction band's bottom the fit misses one of HSE06's own levels by 107 meV. Valleys with a barrier of under 15 meV between them count as one.", "If the real crystal has a gap, even HSE06 may leave it too narrow or closed, since the structure was relaxed without one, which can move the bonds that set it.", "The undoped crystal's own electrons and holes change the coefficient by 10 μV/K or more up to 10¹⁹ per cm³ at 300 K, up to 10²⁰ at 600 K and up to 10²⁰ at 900 K, and the second set's often at heavier doping and lower temperature too. Those values, of which some even have their sign reversed, hang on the overlap, and on giving electrons and holes the same relaxation time.", "The undoped values hang on the overlap, and the coefficient above all on the assumption that electrons and holes have the same relaxation time. At 600 and 900 K the two sets disagree even in its sign, so the bands alone don't settle it.", "The highest power factor is sought among the dopings of 10¹⁷ to 10²¹ per cm³ that give the coefficient the carriers' own sign, and leave the Fermi level within 0.5 eV of the overlap. At 300, 600 and 900 K its coefficient is under 100 μV/K in size, so the carriers' own conduction of heat would leave a poor thermoelectric.", "The remaining notes are on the crystal's structure and ground state.", "Learned potentials relaxed some other structures of this formula and put them higher, and DFT didn't calculate them, so one may still be lower.", "The ground state's bands, in r²SCAN+rVV10, touch or overlap only slightly, and that functional can close a real gap."]}, "run_times": {"this_property": ["r²SCAN single point (18 atoms, 18 k-points): 17 s on 4 vCPUs (Intel Xeon).", "r²SCAN single point (18 atoms, 140 k-points): 25 s on 16 vCPUs (Intel Xeon).", "r²SCAN single point with band energies, 3 runs (18 atoms, 84 k-points): from 19 s (bands at 11 k-points) to 56 s (bands at 135 k-points) on 16 vCPUs (Intel Xeon), summing to 1.8 min.", "r²SCAN+SOC single point with band energies, 18 runs (18 atoms, 90 k-points): from 69 s (bands at 25 k-points) to 3.7 min (bands at 52 k-points) on 16 vCPUs, summing to 38 min.", "Gaussian-process model of a hybrid's correction to the bands, 5 runs: 3 to 4 s each on 4 vCPUs (AMD EPYC), summing to 19 s.", "HSE06+SOC single point with band energies, 9 runs (18 atoms, 8 k-points, bands at 6 k-points, light settings): 2.5 to 6.3 min each on 32 vCPUs (Intel Xeon), summing to 35 min.", "BoltzTraP2, band interpolation and Boltzmann transport (18 atoms, 14 bands, 616 irreducible k-points): 12 s on 4 vCPUs (AMD EPYC).", "BoltzTraP2, band interpolation and search for valleys (18 atoms, 14 bands, 616 irreducible k-points): 9 s on 4 vCPUs (AMD EPYC).", "Together these used 29 vCPU-hours."]}}